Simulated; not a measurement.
{"formula": "C12H30IKN6O6", "space_group": "R-3", "property": "refractive index and optical absorption", "method": {"name": "r²SCAN+rVV10 by independent particles, moved to HSE06's gap, without excitons, local fields, phonons or spin–orbit coupling", "program": "dft", "known_error": "In our tests on three crystals of molecules or rare-gas atoms the refractive index was 6 to 9% too high, partly because their relaxed cells are denser than the measured ones."}, "notes": ["If p, d or f levels of I form a band edge, spin–orbit coupling mixes them, which can brighten a weak or forbidden transition, though not one that parity forbids.", "The onsets rest on HSE06's gap, which is too narrow in such crystals, and leave out excitons, which lower a real edge and so take back much of that error, or reverse it. In our two tests, that gap lay 0.3 and 0.4 eV above the measured edge of absorption.", "The remaining notes are on the crystal's structure and ground state.", "In a crystal of molecules, the gap in r²SCAN+rVV10 was typically 35 to 45% narrower than by G₀W₀ in our tests.", "With spin–orbit coupling a gap in r²SCAN+rVV10 is usually too narrow, so it needn't be nearer the real one than the gap without."], "caution": "Some of these results are doubtful; see the notes after them.", "structure": {"cell": {"a": 10.794, "c": 15.32}, "sites": [["K", "3a", 0, 0, 0], ["C", "18f", 0.0272, 0.1471, 0.2479], ["C", "18f", 0.0279, 0.1495, 0.7798], ["O", "18f", 0.0331, 0.1761, 0.8706], ["N", "18f", 0.0489, 0.284, 0.2148], ["H", "18f", 0.0352, 0.5665, 0.0906], ["H", "18f", 0.0263, 0.1493, 0.3195], ["H", "18f", 0.0371, 0.2708, 0.8787], ["H", "18f", 0.0464, 0.2465, 0.7448], ["H", "18f", 0.0441, 0.4525, 0.8172], ["I", "3b", 0, 0, 0.5]], "relaxed_in": "r²SCAN+rVV10", "starting_structure": "a measured one from the Crystallography Open Database"}, "values": {"refractive_index_at_long_wavelengths": 1.61, "electronic_permittivity": 2.59, "refractive_index_at_589_nm": 1.63, "birefringence_at_long_wavelengths": 0.007, "birefringence_at_589_nm": 0.007, "abbe_number": 46, "onset_of_direct_absorption_at_1_per_μm_eV": 4.97, "onset_above_band_gap_eV": 0.08, "onset_of_direct_absorption_at_10_per_μm_eV": 6.17, "direct_absorption_at_589_nm_per_μm": 0, "efficiency_of_an_ideal_solar_cell_0.5_μm_thick_by_direct_absorption_percent": 0.0}, "ground_state": {"method": "r²SCAN+rVV10", "program": "dft", "energy_above_hull_meV_per_atom": 141, "magnetic_order": "none"}, "notes_on_the_results": {"notes": ["Every transition is moved up by 0.80 eV, which makes the least direct gap 4.91 eV, as in HSE06. That is also its band gap, to within 0.02 eV.", "The transition across r²SCAN+rVV10's least direct gap, at Γ, is weak: its Kane energy 2|p|²/m is 0.30 eV, as a mean over polarisations (0.00 across c and 0.91 along c). The first transition at that point whose mean Kane energy is 1 eV or more lies 1.61 eV higher.", "The polarisations' onsets lie close together: their spread, from where one reaches 1 per μm to where all do, is 0.04 eV.", "Up to 12 eV, the mean ε₂, smoothed by 0.1 eV, has a peak of 1.7 at 8.3 eV.", "Spin–orbit coupling, which is left out, narrows the least direct gap by 0.26 eV, and may move the onsets by as much."]}, "run_times": {"this_property": ["HSE06 single point with band energies (56 atoms, 3×3×3 k-mesh, bands at 3 k-points): 44 s on 16 vCPUs (Intel Xeon).", "r²SCAN+rVV10 single point with independent-particle optics (56 atoms, 50 k-points, 214 bands, k·p interpolation between the k-points): 62 s on 16 vCPUs (Intel Xeon).", "r²SCAN+rVV10 single point with independent-particle optics (56 atoms, 50 k-points, 1 k-point for the optics, 83 empty bands): 25 s on 16 vCPUs (Intel Xeon).", "Together these used 35 vCPU-minutes."]}}